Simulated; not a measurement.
{"formula": "C13H28N2O13", "space_group": "P1", "property": "effective masses", "method": {"name": "r²SCAN+rVV10 without spin–orbit coupling or phonons, as the bare bands' conductivity masses, averaged over each edge's carriers at 300 K", "program": "The DFT code and BoltzTraP2 26.3.1"}, "notes": ["A carrier's mass is the harmonic mean over directions.", "The distance to the next band is the least at one k-point, among the states within 0.1 eV of the edge.", "A density-of-states mass gives the effective density of states at 300 K, and can lie under the conductivity mass where a band isn't parabolic.", "Values are capped at 50 mₑ. A heavier mass is only rough, and the interpolation's noise can make it far too light.", "Coordinates of k are in the reciprocal axes of the conventional cell.", "The remaining notes are on the crystal's structure and ground state.", "In a crystal of molecules, the gap in r²SCAN+rVV10 was typically 35 to 45% narrower than by G₀W₀ in our tests."], "caution": "Some of these results are doubtful; see the notes after them.", "structure": {"cell": {"a": 4.646, "b": 7.429, "c": 12.923, "alpha": 87.67, "beta": 86.57, "gamma": 77.29}, "sites": [["C", "1a", 0, 0, 0], ["C", "1a", 0.0086, 0.8509, 0.3968], ["C", "1a", 0.0381, 0.6022, 0.5373], ["C", "1a", 0.1437, 0.7053, 0.2337], ["C", "1a", 0.1647, 0.8408, 0.0645], ["C", "1a", 0.182, 0.5116, 0.1917], ["C", "1a", 0.1971, 0.6559, 0.0134], ["C", "1a", 0.3518, 0.5046, 0.0866], ["C", "1a", 0.5409, 0.2239, 0.7267], ["C", "1a", 0.7207, 0.0969, 0.5582], ["C", "1a", 0.8332, 0.1774, 0.4568], ["C", "1a", 0.8533, 0.0481, 0.3672], ["C", "1a", 0.8791, 0.7914, 0.5004], ["H", "1a", -0.0261, 0.068, 0.2189], ["H", "1a", 0.0578, 0.1965, 0.4683], ["H", "1a", 0.0386, 0.5049, 0.4763], ["H", "1a", 0.0703, 0.6879, 0.771], ["H", "1a", 0.1292, 0.0149, 0.9275], ["H", "1a", 0.2202, 0.2838, 0.2752], ["H", "1a", 0.2113, 0.2814, 0.0472], ["H", "1a", 0.2461, 0.8438, 0.4021], ["H", "1a", 0.3391, 0.9214, 0.724], ["H", "1a", 0.3349, 0.6553, 0.9412], ["H", "1a", 0.3619, 0.7341, 0.2473], ["H", "1a", 0.3716, 0.7365, 0.6639], ["H", "1a", 0.3854, 0.8625, 0.0797], ["H", "1a", 0.4666, 0.5054, 0.5244], ["H", "1a", 0.4758, 0.3237, 0.8727], ["H", "1a", 0.4891, 0.0878, 0.5529], ["H", "1a", 0.5722, 0.5278, 0.0976], ["H", "1a", 0.5702, 0.3606, 0.3659], ["H", "1a", 0.6283, 0.0449, 0.346], ["H", "1a", 0.6465, 0.7878, 0.4918], ["H", "1a", 0.7284, 0.6938, 0.7689], ["H", "1a", 0.7386, 0.2256, 0.054], ["H", "1a", 0.7887, 0.3673, 0.8043], ["H", "1a", 0.7888, 0.9717, 0.9804], ["H", "1a", 0.9045, 0.6215, 0.9179], ["H", "1a", 0.9467, 0.2221, 0.6577], ["H", "1a", 0.9199, 0.5611, 0.6069], ["H", "1a", 0.9611, 0.4859, 0.1835], ["O", "1a", -0.0036, 0.8381, 0.161], ["O", "1a", 0.0027, 0.125, 0.2834], ["O", "1a", 0.3086, 0.1654, 0.7263], ["O", "1a", 0.3316, 0.6062, 0.5607], ["O", "1a", 0.3367, 0.3784, 0.2622], ["O", "1a", 0.3784, 0.7867, 0.7328], ["O", "1a", 0.3952, 0.3295, 0.0404], ["O", "1a", 0.6482, 0.3516, 0.4354], ["O", "1a", 0.8991, 0.9182, 0.5779], ["O", "1a", 0.9172, 0.6203, 0.7932], ["O", "1a", 0.9179, 0.6225, 0.9943], ["O", "1a", 0.9497, 0.1643, 0.0578], ["O", "1a", 0.967, 0.7197, 0.3245], ["N", "1a", 0.614, 0.3057, 0.8088], ["N", "1a", 0.7385, 0.2105, 0.6425]], "relaxed_in": "r²SCAN+rVV10", "starting_structure": "a measured one from the Crystallography Open Database"}, "values": {"electron_mass_mₑ": 2.3, "electron_masses_by_direction_mₑ": {"at 12° from [10−1]": 1.6, "at 29° from a": 2.0, "at 5° from b": 5.9}, "electron_density_of_states_mass_mₑ": 2.5, "effective_density_of_conduction_states_at_300_K_per_cm3": 9.6e+19, "conduction_bottom_at": "zone-boundary point k = (0, 0.5, 0.5)", "distance_to_the_next_conduction_band_eV": 0.26, "hole_mass_mₑ": 11, "hole_masses_by_direction_mₑ": {"at 2° from a": 4.5, "at 3° from the normal to the ac plane": 20, "normal to the ab plane": "over 50"}, "hole_density_of_states_mass_mₑ": 7.5, "effective_density_of_valence_states_at_300_K_per_cm3": 5.2e+20, "valence_top_at": "zone-boundary point k = (0.5, 0, 0)", "distance_to_the_next_valence_band_eV": 0.14}, "ground_state": {"method": "r²SCAN+rVV10", "program": "dft", "energy_above_hull_meV_per_atom": 182, "magnetic_order": "none"}, "notes_on_the_results": {"notes": ["Holes, whose edge lies at the zone-boundary point k = (0.5, 0, 0): 4.47 mₑ at 2° from a, 19.8 at 3° from the normal to the ac plane and 4000 normal to the ab plane, with a harmonic mean of 10.9. Their density-of-states mass, with all bands and valleys, is 7.52 mₑ. At the edge's own wavevector, the next band lies 0.19 eV lower. Among the states within 0.1 eV of the edge, that vertical distance falls to about 0.14 eV."], "on_the_method": {"known_error": "We have no test on crystals of molecules or on bands as narrow as its holes', whose masses depend strongly on the functional, and whose real carriers often hop as small polarons."}}, "run_times": {"this_property": ["r²SCAN+rVV10 single point with band energies, 5 runs (56 atoms, 24 k-points): from 28 s (bands at 71 k-points) to 76 s (bands at 320 k-points) on 16 vCPUs (AMD EPYC), summing to 4.4 min.", "BoltzTraP2, band interpolation and Boltzmann transport (56 atoms, 6 bands, 397 irreducible k-points): 6 s on 4 vCPUs (AMD EPYC).", "Together these used 70 vCPU-minutes."]}}